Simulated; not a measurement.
{"formula": "YNi2Si3", "space_group": "I4/mmm", "property": "orbital make-up of the electronic states", "method": {"name": "r²SCAN, with Löwdin's projections of the states", "program": "our DFT code", "known_error": "In our tests on 61 crystals, our DFT code and VASP agreed within 0.05 eV on a centre and 1 point on a share nine times in ten, but another choice of orbitals often changes a share by 10 to 60% of itself, and typically moves a centre by 0.1 eV, or by 0.3 for an early metal's d and 0.7 for a metal's p."}, "notes": ["Our DFT code projects the states on free atoms' orbitals, made orthogonal by Löwdin's method, and our own script averages over energy, so counts and shares are approximate.", "A shell's centre is the mean energy of the middle 80% of its filled states, over all its element's atoms, and its marks are the means around their 10% and 90% points. Its count includes its share of the bonds, so a formally empty shell has one too.", "Energies are from the Fermi level, and states are counted down to −12 eV, or −17 for Y 4d and Si 3p. A shell may have gaps between its marks, so its centre is a mean and needn't be a level. Weight in a distant band can pull a mark far out, and the centre too.", "Densities of states are of both spins, and are converged to about 5%, except beside narrow peaks and in dips. Those at the Fermi level are averaged over about 0.1 eV, so beside a steep edge they take in its tail.", "The rest of the states lies in shells that aren't named, such as most elements' outer s, or in no orbital, as between the atoms. Most metals' empty p shells aren't projected on, so their neighbours' counts and shares take in part of that weight.", "The d shell of Y is wide enough to take in part of the neighbours' states, so its weight in the filled states and at the Fermi level can be too high."], "values": {"filled_shells": {"Y 4d": {"electrons_per_atom": 2.3, "centre_eV": -2.92, "lower_mark_eV": -8.0, "upper_mark_eV": -0.4}, "Ni 3d": {"electrons_per_atom": 8.9, "centre_eV": -2.5, "lower_mark_eV": -4.1, "upper_mark_eV": -1.1}, "Si 3p": {"electrons_per_atom": 2.9, "centre_eV": -3.69, "lower_mark_eV": -7.7, "upper_mark_eV": -0.9}}, "states_at_the_fermi_level_per_eV_per_atom": 0.47, "mean_states_per_eV_per_atom_in_ranges_from_the_fermi_level": {"−1.5 to 0 eV": 0.6, "−0.3 to 0 eV": 0.58, "0 to 0.3 eV": 0.42, "0 to 1.5 eV": 0.28}, "shares_at_the_fermi_level_percent": {"Ni 3d": 37, "Si 3p": 30, "Y 4d": 22, "the rest": 11}, "states_at_the_fermi_level_per_eV_per_atom_of_its_element": {"Y 4d": 0.61, "Ni 3d": 0.53, "Si 3p": 0.28}}, "structure": {"cell": {"a": 3.898, "c": 23.714}, "sites": [["Y", "4e", 0, 0, 0.1501], ["Ni", "4d", 0, 0.5, 0.25], ["Ni", "4e", 0, 0, 0.402], ["Si", "4e", 0, 0, 0.3032], ["Si", "8g", 0, 0.5, 0.0499]], "relaxed_in": "r²SCAN", "starting_structure": "a calculated one from the Alexandria database"}, "ground_state": {"method": "r²SCAN", "program": "our DFT code", "energy_above_hull_meV_per_atom": 42, "magnetic_order": "none"}, "notes_on_the_results": {"notes": ["Within 1.5 eV of the Fermi level the density of states, per eV and atom and averaged over about 0.1 eV, is highest (0.80) at the lower end of that range. Within 1.5 eV of the Fermi level it is lowest (0.19) at +1.35 eV."]}, "run_times": {"this_property": ["Our DFT code, r²SCAN single point with density of states (12 atoms, 9×9×9 k-mesh, 17×17×17 k-mesh for the density of states): 32 s on 16 vCPUs (AMD EPYC)."]}}